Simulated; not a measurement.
{"material": "amorphous SiO₂/largely crystalline HfO₂ with an oxide layer of 75% Tb and 25% Pr", "family": "dipole layers between amorphous silica and largely crystalline hafnia", "design": {"dopant": "Pr", "codopant": "Tb", "share": 75}, "added_cations_1e14_per_cm2": {"Pr": 1.81, "Tb": 5.44}, "method": "Learned potentials made this structure. NEP89 quenched the two films, and PET-MAD relaxed them, and then, with every mass set to 25 u, melted the middle of the stack at 5000 K, held it at 3200 K for 4.5 ps, cooled it to 1400 K in 9 ps and then to 100 K, and relaxed it. r²SCAN in our DFT code at 500 eV (PAW, Γ point, dipole correction) then relaxed it for up to 12 steps, towards 0.12 eV/Å. Atoms tagged 0 stayed where the potentials put them, and those tagged 2 moved as one body. The undoped stacks' and crystalline oxides' values were calculated beforehand in our DFT code, with the same PAW files. A threshold shift is the vacuum step of a blank, which is the same stack with a layer of HfO₂, less this stack's. The learned potential is poor for open 4f shells, so it melted La in place of Pr, and only the DFT relaxation tells the two apart. There Pr is trivalent, with its 4f electrons held in the core, so their levels are left out of the gap. The learned potential is poor for open 4f shells, so it melted Y in place of Tb, and only the DFT relaxation tells the two apart. There Tb is trivalent, with its 4f electrons held in the core, so their levels are left out of the gap.", "check_against_measurements": "This method missed its check: for six elements, differences between mean shifts were 0.32 V off, where 0.25 was allowed and predicting no change gives 0.44. That supports a large change's direction, and not its size. The other quantities are unchecked. No measured shift was compared for Pr. No measured shift was compared for Tb.", "limits": "There is no silicon channel, gate metal or fixed charge, and the layer was put at the interface by hand. The potentials have no explicit long-range electrostatics. PET-MAD's energies favour large dipoles more than r²SCAN's do, so it probably exaggerates differences between layers. The slab's free faces can set its gap. The melt's height is fixed by an assumed volume for each oxide, which the added thickness mostly repeats.", "note": "This is one small glass. Its step scatters from glass to glass by 0.6 to 1.2 V, depending on the layer, so only the mean of many is a prediction. A state's shares are as our DFT code divides it among the atoms, and another division would give other shares.", "caution": "Some of these results are doubtful; see the notes after them.", "zero_of_the_shifts": "The blank only adds HfO₂ to HfO₂, which should shift nothing, yet its vacuum step lies 0.26 ± 0.05 V from that of the stack with no layer, for an unknown cause. So the zero of these shifts is unsure by about that much, and those from the blank were mostly more negative than the measured ones.", "threshold_shift_of_all_cells_V": {"mean": -0.464, "standard_error": 0.074, "cells": 128, "mean_from_the_stack_with_no_layer": -0.199}, "r2SCAN": {"vacuum_step_hafnia_less_silica_eV": -1.365, "slab_gap_eV": 3.902, "highest_filled_state_shares": {"O": 0.94, "Si": 0.0, "Hf": 0.04, "Tb": 0.01, "Pr": 0.0}, "lowest_empty_state_shares": {"O": 0.5, "Si": 0.03, "Hf": 0.1, "Tb": 0.09, "Pr": 0.28}, "threshold_shift_V": -0.493, "largest_force_left_eV_per_angstrom": 0.108, "dopants": {"Pr": {"effective_coordination_number": 5.26, "oxygen_bond_angstrom": 2.436, "share_of_its_oxygens_on_Si": 0.36, "share_of_its_oxygens_on_Hf": 0.73}, "Tb": {"effective_coordination_number": 5.8, "oxygen_bond_angstrom": 2.298, "share_of_its_oxygens_on_Si": 0.4, "share_of_its_oxygens_on_Hf": 0.63}}, "Si_O_Si_bridges": 41, "oxygens_on_one_Si": 14, "O_O_bonds": 0}, "structure_from_the_learned_potentials": {"cell_angstrom": [10.5, 10.5, 29.0], "elements": "O O Si O Si O O O O O Si Si O O O O O O O Si O O Si O O O O O Si O O O O Si O Si O Si O O Si O O O Si O O O Si O Si Si Si Si Si O O O O O O O O O Si Si Si Si O Si O Si Hf O O O Hf Hf O O O O O O Hf Hf O O O O O O O O O O O O O O O Hf Hf O O Hf Hf O O Hf Hf O O O Hf O O Hf Hf Hf O Hf O O O O O Hf O O Hf Hf O Hf O O O O Hf Hf O O Hf Hf O O O O O Tb O Pr Tb O Pr O Tb O O Tb O Tb O Tb", "tags": "00010011011110000011101100110101000001010110010010111111110011111000000011221221212122212111122122222211211112222122112211212112221121111212111211111111111111111111", "positions_angstrom": [[3.497, 2.172, 6.264], [4.709, 10.22, 8.591], [0.591, 2.062, 8.626], [7.482, 2.558, 9.583], [2.102, 1.363, 6.274], [1.678, 7.81, 5.166], [0.793, 2.027, 10.228], [2.92, 3.314, 11.149], [9.574, 1.588, 8.282], [8.487, 0.276, 10.464], [6.728, 4.026, 9.793], [9.163, 5.219, 11.402], [3.724, 5.095, 12.842], [1.025, 2.388, 5.609], [9.637, 4.157, 6.357], [4.038, 8.484, 5.818], [7.383, 0.137, 8.233], [5.687, 0.768, 6.424], [4.878, 8.015, 10.847], [3.973, 4.535, 11.349], [10.061, 6.058, 10.336], [10.448, 8.305, 8.899], [4.54, 1.004, 9.564], [7.82, 4.858, 10.622], [1.365, 6.654, 7.547], [8.922, 6.267, 7.978], [8.233, 7.998, 9.96], [2.369, 7.899, 9.815], [2.509, 8.99, 5.924], [9.776, 9.076, 11.968], [2.26, 10.498, 5.399], [3.067, 0.913, 10.162], [4.19, 7.248, 8.195], [8.236, 1.189, 9.101], [9.948, 6.637, 5.632], [6.011, 10.142, 7.566], [7.526, 5.428, 5.937], [3.866, 7.248, 9.807], [5.747, 3.474, 6.339], [6.268, 4.222, 15.238], [4.978, 2.168, 6.879], [0.325, 7.09, 13.994], [9.392, 1.339, 13.019], [4.911, 2.234, 8.522], [9.001, 5.64, 6.486], [7.081, 9.221, 11.905], [5.216, 6.1, 6.299], [1.629, 1.094, 7.823], [9.438, 2.933, 13.29], [0.963, 3.523, 7.986], [5.586, 8.498, 12.26], [9.408, 7.108, 9.261], [6.84, 2.77, 14.749], [2.179, 1.877, 11.114], [9.242, 6.903, 13.966], [3.704, 5.715, 10.26], [4.894, 9.74, 13.0], [9.871, 3.891, 12.027], [6.573, 4.87, 8.392], [2.074, 9.091, 7.477], [9.714, 5.918, 17.98], [5.585, 1.043, 10.748], [8.714, 6.204, 12.595], [1.956, 1.184, 12.546], [8.503, 9.181, 11.04], [6.244, 4.941, 6.785], [4.938, 7.596, 6.827], [1.471, 7.997, 8.472], [6.199, 8.6, 7.099], [1.042, 6.544, 5.948], [1.518, 5.007, 5.664], [0.704, 3.779, 6.384], [9.883, 9.676, 19.585], [1.224, 5.36, 16.237], [6.36, 6.715, 22.018], [9.86, 4.192, 21.829], [6.441, 4.058, 19.735], [8.11, 5.599, 22.311], [8.106, 9.478, 23.764], [8.161, 0.24, 20.169], [6.36, 4.19, 21.827], [7.989, 5.547, 20.122], [2.86, 6.714, 22.02], [2.005, 10.289, 15.023], [4.609, 5.6, 22.31], [1.108, 0.352, 22.296], [8.113, 7.04, 23.831], [6.572, 10.5, 18.021], [9.859, 1.471, 22.01], [2.837, 10.264, 17.843], [6.901, 7.495, 16.549], [9.74, 0.072, 17.806], [4.622, 4.853, 20.225], [4.607, 9.479, 23.768], [4.61, 7.039, 23.834], [0.912, 3.022, 19.774], [6.357, 9.443, 21.815], [4.608, 4.226, 23.78], [9.86, 6.717, 22.009], [4.607, 1.784, 23.825], [9.86, 9.446, 21.813], [6.36, 8.189, 23.401], [6.521, 6.355, 14.897], [4.603, 10.287, 19.943], [2.86, 9.44, 21.814], [7.7, 6.674, 18.385], [9.889, 4.2, 19.592], [3.594, 2.37, 18.884], [5.814, 1.79, 13.943], [1.108, 5.6, 22.309], [9.86, 8.187, 23.396], [1.11, 4.226, 23.781], [1.109, 1.783, 23.827], [1.096, 5.596, 19.995], [2.86, 8.189, 23.401], [2.859, 1.466, 22.009], [9.613, 3.333, 17.666], [4.627, 0.989, 17.805], [9.86, 2.933, 23.408], [6.359, 2.932, 23.407], [7.808, 3.187, 13.453], [1.098, 9.574, 16.629], [8.108, 4.225, 23.783], [8.229, 3.022, 19.883], [2.858, 4.19, 21.825], [5.927, 7.733, 18.938], [7.604, 1.865, 15.862], [4.608, 0.35, 22.295], [1.105, 7.038, 23.831], [6.359, 1.467, 22.012], [9.962, 4.574, 16.185], [2.725, 3.885, 19.721], [8.109, 1.784, 23.829], [2.709, 9.391, 19.652], [0.754, 8.477, 18.595], [6.464, 5.131, 17.998], [8.377, 8.328, 19.321], [1.108, 9.478, 23.767], [1.508, 6.515, 18.107], [8.109, 0.353, 22.295], [4.227, 2.096, 16.206], [6.028, 2.596, 18.336], [6.552, 9.423, 19.712], [2.859, 2.932, 23.405], [10.257, 3.375, 14.599], [8.083, 7.984, 14.315], [1.122, 0.022, 20.228], [3.122, 7.593, 18.941], [8.672, 5.758, 15.117], [8.15, 1.721, 18.154], [4.622, 6.24, 15.761], [7.784, 9.707, 15.892], [3.987, 0.547, 14.507], [10.02, 9.602, 15.375], [2.463, 6.268, 14.422], [5.719, 7.243, 13.295], [4.708, 4.112, 16.978], [2.139, 7.81, 16.433], [2.943, 5.016, 18.047], [0.398, 10.292, 13.382], [5.458, 3.957, 10.819], [6.951, 1.07, 12.204], [4.944, 9.892, 16.138], [4.511, 7.98, 17.152]]}, "structure_after_r2SCAN": {"cell_angstrom": [10.5, 10.5, 29.0], "elements": "O O Si O Si O O O O O Si Si O O O O O O O Si O O Si O O O O O Si O O O O Si O Si O Si O O Si O O O Si O O O Si O Si Si Si Si Si O O O O O O O O O Si Si Si Si O Si O Si Hf O O O Hf Hf O O O O O O Hf Hf O O O O O O O O O O O O O O O Hf Hf O O Hf Hf O O Hf Hf O O O Hf O O Hf Hf Hf O Hf O O O O O Hf O O Hf Hf O Hf O O O O Hf Hf O O Hf Hf O O O O O Tb O Pr Tb O Pr O Tb O O Tb O Tb O Tb", "tags": "00010011011110000011101100110101000001010110010010111111110011111000000011221221212122212111122122222211211112222122112211212112221121111212111211111111111111111111", "positions_angstrom": [[3.497, 2.172, 6.264], [4.709, 10.22, 8.591], [0.591, 2.062, 8.626], [7.483, 2.55, 9.671], [2.102, 1.363, 6.274], [1.678, 7.81, 5.166], [0.787, 2.051, 10.226], [2.979, 3.317, 11.081], [9.574, 1.588, 8.282], [8.486, 0.291, 10.446], [6.755, 4.084, 9.809], [9.237, 5.286, 11.368], [3.73, 5.145, 12.8], [1.025, 2.388, 5.609], [9.637, 4.157, 6.357], [4.038, 8.484, 5.818], [7.383, 0.137, 8.233], [5.687, 0.768, 6.424], [4.882, 8.027, 10.759], [3.995, 4.554, 11.338], [10.099, 6.113, 10.282], [10.448, 8.305, 8.899], [4.52, 1.0, 9.568], [7.879, 4.88, 10.612], [1.365, 6.654, 7.547], [8.922, 6.267, 7.978], [8.181, 8.022, 9.958], [2.356, 7.864, 9.82], [2.509, 8.99, 5.924], [9.636, 9.096, 11.988], [2.26, 10.498, 5.399], [3.018, 0.917, 10.082], [4.19, 7.248, 8.195], [8.236, 1.189, 9.101], [9.948, 6.637, 5.632], [6.011, 10.142, 7.566], [7.526, 5.428, 5.937], [3.862, 7.233, 9.784], [5.747, 3.474, 6.339], [6.352, 4.366, 15.056], [4.978, 2.168, 6.879], [0.402, 7.466, 13.854], [9.486, 1.464, 12.927], [4.911, 2.234, 8.522], [9.001, 5.64, 6.486], [6.924, 9.393, 11.866], [5.216, 6.1, 6.299], [1.629, 1.094, 7.823], [9.559, 3.051, 13.235], [0.963, 3.523, 7.986], [5.51, 8.513, 12.199], [9.378, 7.151, 9.251], [6.926, 2.9, 14.622], [2.2, 1.902, 11.069], [9.328, 7.161, 13.83], [3.764, 5.687, 10.199], [4.52, 9.441, 13.044], [9.993, 3.975, 11.949], [6.573, 4.87, 8.392], [2.074, 9.091, 7.477], [9.912, 6.234, 17.784], [5.472, 1.037, 10.826], [8.824, 6.292, 12.542], [2.041, 1.233, 12.515], [8.366, 9.207, 11.068], [6.244, 4.941, 6.785], [4.938, 7.596, 6.827], [1.471, 7.997, 8.472], [6.199, 8.6, 7.099], [1.042, 6.544, 5.948], [1.518, 5.007, 5.664], [0.704, 3.779, 6.384], [10.043, 9.982, 19.442], [1.414, 5.612, 15.998], [6.521, 7.052, 21.826], [10.021, 4.529, 21.637], [6.614, 4.35, 19.535], [8.27, 5.936, 22.119], [8.266, 9.816, 23.572], [8.3, 0.556, 19.974], [6.521, 4.527, 21.635], [8.136, 5.88, 19.921], [3.02, 7.051, 21.828], [2.009, 10.578, 14.94], [4.77, 5.937, 22.118], [1.269, 0.689, 22.104], [8.274, 7.377, 23.639], [6.738, 10.738, 17.779], [10.02, 1.808, 21.818], [2.947, 10.62, 17.681], [6.966, 7.761, 16.376], [10.047, 0.472, 17.724], [4.791, 5.142, 20.014], [4.768, 9.817, 23.576], [4.77, 7.376, 23.642], [1.09, 3.357, 19.607], [6.517, 9.78, 21.623], [4.768, 4.563, 23.588], [10.02, 7.054, 21.817], [4.768, 2.121, 23.633], [10.02, 9.783, 21.621], [6.521, 8.526, 23.209], [6.638, 6.503, 14.765], [4.768, 10.64, 19.724], [3.02, 9.777, 21.622], [7.841, 6.98, 18.183], [10.061, 4.514, 19.417], [3.713, 2.833, 18.46], [6.031, 1.783, 13.798], [1.269, 5.937, 22.117], [10.02, 8.524, 23.204], [1.271, 4.563, 23.589], [1.27, 2.12, 23.635], [1.254, 5.921, 19.836], [3.02, 8.526, 23.21], [3.019, 1.804, 21.817], [9.78, 3.64, 17.517], [4.759, 1.255, 17.561], [10.02, 3.27, 23.217], [6.52, 3.27, 23.215], [7.921, 3.348, 13.339], [1.125, 9.916, 16.554], [8.269, 4.563, 23.591], [8.397, 3.343, 19.719], [3.018, 4.527, 21.634], [6.087, 8.009, 18.801], [7.724, 2.055, 15.738], [4.768, 0.688, 22.103], [1.265, 7.376, 23.639], [6.52, 1.804, 21.821], [10.143, 4.85, 16.034], [2.882, 4.254, 19.516], [8.27, 2.121, 23.637], [2.867, 9.745, 19.481], [0.883, 8.781, 18.467], [6.631, 5.4, 17.778], [8.527, 8.656, 19.08], [1.268, 9.816, 23.575], [1.632, 6.851, 17.918], [8.27, 0.69, 22.104], [4.437, 2.316, 15.927], [6.173, 2.841, 18.198], [6.713, 9.728, 19.509], [3.02, 3.27, 23.213], [10.346, 3.523, 14.536], [8.097, 8.169, 14.138], [1.28, 0.355, 20.062], [3.248, 7.945, 18.809], [8.82, 6.018, 15.029], [8.334, 1.992, 17.992], [4.719, 6.464, 15.589], [7.667, 9.993, 15.598], [3.979, 0.72, 14.263], [10.015, 9.832, 15.344], [2.607, 6.627, 14.287], [5.864, 7.194, 13.087], [4.779, 4.335, 16.84], [2.245, 8.114, 16.306], [3.091, 5.43, 17.879], [0.418, 10.312, 13.33], [5.524, 3.962, 10.872], [7.142, 1.511, 11.938], [5.025, 10.135, 15.968], [4.636, 8.196, 17.017]]}, "notes_on_the_results": {"known_limit": "Where our DFT code holds a lanthanide's 4f shell in the core, it uses pslibrary's PAW files with an added f projector. That projector was set by agreement with VASP, so a repeat in VASP isn't wholly independent. "}, "run_times": ["melt and quench of 2 cells with the learned potential PET-MAD, 64 runs (164 atoms): 2,642 to 5,636 s each on 4 vCPUs (AMD EPYC, Intel Xeon).", "r²SCAN relaxation in our DFT code, 128 runs (164 atoms): 145 to 1,518 s each on 16 vCPUs (AMD EPYC, Intel Xeon).", "HSE06 single point in our DFT code, 4 runs (164 atoms): 459 to 726 s each on 16 vCPUs (AMD EPYC)."]}